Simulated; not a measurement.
{"formula": "Gd2Mo3O12", "space_group": "P-42_1m", "property": "altermagnetism and spin splitting", "method": {"name": "r²SCAN", "program": "dft", "known_error": "Its classing of a given order agreed with a second analysis for all 137 antiferromagnets in our tests, and r²SCAN overstated the largest splitting by 40% in the one metal that we set against photoemission (Yang et al., arXiv:2405.12575)."}, "notes": ["These values belong to the calculated collinear order, which may well not be the real one, and another order would have others.", "A mean splitting is over a k-mesh with points where symmetry allows no splitting, which in our tests made it typically 5% too low, and can hide most of a small one.", "The remaining notes are on the crystal's structure and ground state.", "A real form can lie above another if it is made at high pressure or temperature. DFT can also misrank two forms, as r²SCAN puts rutile above anatase, and hcp Co above bcc.", "In a wide-gap oxide of Ti, V, Nb, Ta, Mo or W, the gap in r²SCAN is typically 0 to 15% below the measured edge of absorption, by our tests.", "r²SCAN can choose the wrong magnetic order, or give one to a crystal that really has none."], "caution": "The crystal's structure or ground state is in some doubt; see the notes after the results.", "values": {"is_altermagnet": true, "largest_spin_moment_within_a_sphere_μB": 6.86, "wave_type": "d", "mean_splitting_in_the_top_1_eV_of_filled_states_eV": 0.004, "mean_splitting_in_the_bottom_1_eV_of_empty_states_eV": 0.003, "largest_splitting_in_those_filled_states_eV": 0.034, "is_clearly_below_other_sorts_of_order": false, "best_other_order_less_best_altermagnet_meV_per_magnetic_atom": null}, "structure": {"cell": {"a": 7.436, "c": 10.67}, "sites": [["Gd", "4e", 0.1874, 0.6874, 0.2616], ["Mo", "2a", 0, 0, 0], ["Mo", "4e", 0.2075, 0.7075, 0.6445], ["O", "4e", 0.1952, 0.6952, 0.4807], ["O", "4e", 0.3725, 0.8725, 0.6899], ["O", "8f", 0.0021, 0.2255, 0.7038], ["O", "8f", 0.0404, 0.8113, 0.0958]], "relaxed_in": "r²SCAN", "starting_structure": "a calculated one from the Materials Project"}, "ground_state": {"method": "r²SCAN", "program": "dft", "energy_above_hull_meV_per_atom": 10, "magnetic_order": "antiferromagnetic", "kind_of_order_is_decided_in_this_method": false}, "notes_on_the_results": {"notes": ["In the calculated order, spins are opposed in all of the Gd–Gd pairs at 3.94 Å and in all at 5.42 Å. The real crystal's pattern can be another.", "It is an altermagnet, of d-wave type. No translation or inversion takes one spin's atoms to the other's, but a twofold rotation does. So the two spins' bands are split, with a sign that changes across two surfaces through Γ. Of the orders that were searched, the best that isn't an altermagnet came out no higher than it. That compares the best order of each sort on the structure and k-points of the search's rougher runs, and so leaves out what each gains by relaxing. Some planes of its magnetic atoms lie 5.6 Å apart, and with the spins reversed in every other period across those it would be no altermagnet. With no atom moved, that order came out no higher than it.", "The splittings leave out spin–orbit coupling, and are between each band and the same band of the other spin at its k-point. The largest splitting found in the top 1 eV of the filled states is 0.034 eV, between −0.78 and −0.74 eV from the valence top, at a point near k = (0.38, 0.12, 0.33). Bands are paired in order of energy, which understates a splitting where they cross. Here k is in the reciprocal axes of the conventional cell.", "The remaining notes are on the crystal's structure and ground state.", "The crystal lies 10 meV per atom above another structure of this formula, a measured one (COD 4002087) in space group C2/c.", "The magnetic order is undecided, since the lowest states are too close to rank with confidence."]}, "run_times": {"this_property": ["r²SCAN single point, 2 runs (spin-polarised): 2.6 min (34 atoms, 36 k-points) and 3.8 min (68 atoms, 18 k-points) on 16 vCPUs (AMD EPYC)."]}}